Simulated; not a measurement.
{"formula": "Mn2FeGe", "space_group": "P4/mmm", "property": "electric field gradients and quadrupole couplings", "method": {"name": "r²SCAN", "program": "dft", "known_error": "In our tests on 74 crystals, none a known magnet or with a U, 83 quadrupole couplings lay typically 10% from the measured ones, but small ones can be far off, and in four salts with nearly degenerate d orbitals Fe's Mössbauer splittings were mostly 1.6 to 3 times too large."}, "notes": ["The gradients are for atoms at rest. Vzz is the tensor's principal value of largest size. A coupling is the size of eQVzz/h, for the isotope's tabulated quadrupole moment Q (Stone, IAEA, INDC(NDS)-0833, 2021).", "The remaining notes are on the crystal's structure and ground state.", "r²SCAN puts the magnetic metals Cr, Fe and Co too low in energy beside many of their compounds, so one that has been made can seem unstable, most of all where that element is among its competing phases.", "r²SCAN can give a metal moments that are too large, or that the real one lacks, and can choose the wrong order.", "r²SCAN's large moments on Mn made several metals' volumes over 5% too large in our tests."], "caution": "Some of these results are doubtful; see the notes after them.", "structure": {"cell": {"a": 3.826, "c": 3.589}, "sites": [["Mn", "2e", 0, 0.5, 0.5], ["Fe", "1a", 0, 0, 0], ["Ge", "1c", 0.5, 0.5, 0]], "relaxed_in": "r²SCAN", "starting_structure": "a calculated one from the Alexandria database"}, "values": {"sites": {"Mn": {"Vzz_1e21_V_per_m2": -5.18, "asymmetry": 0.17, "Vzz_axis": "at right angles to c", "isotope": "55Mn", "quadrupole_coupling_size_MHz": 41.3, "highest_NQR_line_MHz": 12.3}, "Fe": {"Vzz_1e21_V_per_m2": -4.75, "asymmetry": 0.35}, "Ge": {"Vzz_1e21_V_per_m2": 2.44, "asymmetry": 0.43, "isotope": "73Ge", "quadrupole_coupling_size_MHz": 11.6, "highest_NQR_line_MHz": 1.9}}}, "ground_state": {"method": "r²SCAN", "program": "dft", "energy_above_hull_meV_per_atom": 28, "magnetic_order": "antiferromagnetic"}, "notes_on_the_results": {"notes": ["By Löwdin's projections, Mn's d orbitals hold 5.76 electrons, and dxy + dx²−y² − (dxz + dyz)/2 − dz² is −0.10, with z along the axis of Vzz. These counts move charge from anions to cations, so they compare only between sites with like neighbours, and to about 0.03 electron. A positive imbalance makes Vzz more positive, but uneven p orbitals, which aren't counted, often outweigh it.", "At Fe and Ge, a coarser mesh of k-points may change the gradient by up to a quarter, or by 0.04 × 10²¹ V/m² where it is small.", "The gradients are those of the magnetic state, whose order, uneven filling of the orbitals or slight distortion can give a site a gradient or an asymmetry that the structure's symmetry forbids. Where it makes a site's atoms differ, the largest is given. Vzz runs from −5.18 to −4.86 at Mn. An NQR line leaves out the hyperfine field of that order, which would split it.", "The remaining notes are on the crystal's structure and ground state.", "In its magnetic order, a distortion strains the crystal by up to 1.4% and shifts atoms by up to 0.06 Å, which is averaged out in the structure that is given."]}, "run_times": {"this_property": ["r²SCAN single point with electric field gradients, 2 runs (8 atoms, spin-polarised): 46 s (1,716 k-points) and 96 s (3,808 k-points) on 16 vCPUs (AMD EPYC).", "r²SCAN single point (8 atoms, 880 k-points, spin-polarised): 35 s on 16 vCPUs (AMD EPYC).", "Together these used 47 vCPU-minutes."]}}